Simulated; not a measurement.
{"formula": "ErMo2Al4", "space_group": "I4/mmm", "property": "orbital make-up of the electronic states", "method": {"name": "r²SCAN, with Löwdin's projections of the states", "program": "our DFT code", "known_error": "In our tests on 61 crystals, our DFT code and VASP agreed within 0.05 eV on a centre and 1 point on a share nine times in ten, but another choice of orbitals often changes a share by 10 to 60% of itself, and typically moves a centre by 0.1 eV, or by 0.3 for an early metal's d and 0.7 for a metal's p."}, "notes": ["Our DFT code projects the states on free atoms' orbitals, made orthogonal by Löwdin's method, and our own script averages over energy, so counts and shares are approximate.", "A shell's centre is the mean energy of the middle 80% of its filled states, over all its element's atoms, and its marks are the means around their 10% and 90% points. Its count includes its share of the bonds, so a formally empty shell has one too.", "Energies are from the Fermi level, and states are counted down to −17 eV. A shell may have gaps between its marks, so its centre is a mean and needn't be a level. Weight in a distant band can pull a mark far out, and the centre too.", "Densities of states are of both spins, and are converged to about 5%, except beside narrow peaks and in dips. Those at the Fermi level are averaged over about 0.1 eV, so beside a steep edge they take in its tail.", "The rest of the states lies in shells that aren't named, such as most elements' outer s, or in no orbital, as between the atoms. Most metals' empty p shells aren't projected on, so their neighbours' counts and shares take in part of that weight.", "The d shell of Er is wide enough to take in part of the neighbours' states, so its weight in the filled states and at the Fermi level can be too high.", "The remaining notes are on the crystal's structure and ground state.", "Er is calculated as trivalent, with its 4f electrons held in the core, so their moment and levels are left out. Its PAW file is pslibrary's, regenerated with an added f projector that was set by agreement with VASP."], "values": {"filled_shells": {"Er 5d": {"electrons_per_atom": 2.3, "centre_eV": -2.53, "lower_mark_eV": -6.3, "upper_mark_eV": -0.6}, "Mo 4d": {"electrons_per_atom": 5.4, "centre_eV": -2.25, "lower_mark_eV": -4.7, "upper_mark_eV": -0.6}, "Al 3p": {"electrons_per_atom": 2.2, "centre_eV": -3.25, "lower_mark_eV": -6.8, "upper_mark_eV": -1.0}}, "states_at_the_fermi_level_per_eV_per_atom": 0.44, "mean_states_per_eV_per_atom_in_ranges_from_the_fermi_level": {"−1.5 to 0 eV": 0.58, "−0.3 to 0 eV": 0.49, "0 to 0.3 eV": 0.41, "0 to 1.5 eV": 0.47}, "shares_at_the_fermi_level_percent": {"Mo 4d": 65, "Al 3p": 15, "Er 5d": 13, "the rest": 8}, "states_at_the_fermi_level_per_eV_per_atom_of_its_element": {"Er 5d": 0.38, "Mo 4d": 0.99, "Al 3p": 0.11}}, "structure": {"cell": {"a": 6.69, "c": 5.324}, "sites": [["Er", "2a", 0, 0, 0], ["Mo", "4d", 0, 0.5, 0.25], ["Al", "8h", 0.3059, 0.3059, 0]], "relaxed_in": "r²SCAN", "starting_structure": "a calculated one from the Materials Project"}, "ground_state": {"method": "r²SCAN", "program": "our DFT code", "energy_above_hull_meV_per_atom": 3, "magnetic_order_without_4f_moments": "none"}, "notes_on_the_results": {"notes": ["Within 1.5 eV of the Fermi level the density of states, per eV and atom and averaged over about 0.1 eV, is highest (0.93) at −0.90 eV. It stays above half of that from −2.88 to −0.68 eV, which reaches beyond those 1.5 eV. Within 1.5 eV of the Fermi level it is lowest (0.30) at −0.50 eV."]}, "run_times": {"this_property": ["Our DFT code, r²SCAN single point with density of states (7 atoms, 9×9×9 k-mesh, 16×16×16 k-mesh for the density of states): 13 s on 16 vCPUs (AMD EPYC)."]}}